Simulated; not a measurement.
{"formula": "Bi2W3O10(TeO3)2", "space_group": "C2/c", "property": "lattice thermal conductivity", "of": {"temperature_K": 300}, "method": {"name": "the phonons' Boltzmann equation with three-phonon, four-phonon and isotope scattering, and wave-like tunnelling between branches, on forces from r²SCAN", "program": "The DFT code, phono3py 4.13 and FourPhonon 1.3, with our own scripts for the force constants", "known_error": "In our test of r²SCAN near 300 K on 44 crystals that are bonded in three dimensions, it lay typically 13% above single crystals' measured values and 50% above polycrystals', and one in ten was off by a factor of 2."}, "notes": ["The crystal is taken as perfectly ordered, and any mixing of its elements on one kind of site, as in a solid solution, would usually lower the conductivity, and greatly if their masses differ widely.", "The conductivity is a mean over directions, for the perfect lattice as it is at 0 K, whether or not that survives to this temperature.", "The force constants were fitted to the forces in 70 randomly displaced supercells, with Born charges found by perturbation theory with r²SCAN.", "The strongest bonds set the cubic forces' share, which says little of a loosely held atom.", "The carriers' medians are weighted by the heat that each mode carries, and that of the free path needn't be the product of the other two. These medians follow whichever modes still carry the heat, so more scattering can raise them.", "Branches are counted from the lowest at each wavevector.", "The phonons' mesh has 90 wavevectors, and a listed mode's share of the heat is that of all its equivalent wavevectors together. The modes nearest Γ also stand for the longer waves that the mesh misses, so their shares, and those of the lowest frequencies, depend on the mesh.", "Tunnelling between branches is in the conductivity, and is left out of the shares of the heat and of the medians.", "An element's sites are numbered in the order in which the structure lists them.", "Wavevectors q are in the reciprocal axes of the conventional cell.", "The vibrations are calculated without spin–orbit coupling, which can shift them with such heavy atoms.", "The remaining notes are on the crystal's structure and ground state.", "With spin–orbit coupling a gap in r²SCAN is usually too narrow, so it needn't be nearer the real one than the gap without."], "caution": "The crystal's structure or ground state is in some doubt; see the notes after the results.", "values": {"conductivity_W_per_m_K": 1.2, "conductivity_by_axis_W_per_m_K": {"a": 1.2, "b": 1.3, "c": 1.1}, "principal_conductivities_W_per_m_K": [1.1, 1.2, 1.3], "isotopically_pure_conductivity_W_per_m_K": 1.2, "conductivity_in_100_nm_grains_W_per_m_K": 1.1, "conductivity_by_axis_within_one_100_nm_grain_W_per_m_K": {"a": 1.1, "b": 1.2, "c": 1.1}, "frequency_below_which_heat_is_carried_in_100_nm_grains_cm-1": {"50%": 52, "90%": 360}, "percent_of_heat_by_the_lowest_three_branches_in_100_nm_grains": 46, "lattice_thermal_diffusivity_mm2_per_s": 0.52, "isochoric_heat_capacity_MJ_per_m3_K": 2.28, "heat_carriers": {"median_free_path_nm": 3.7, "median_speed_km_per_s": 1.5, "median_lifetime_ps": 3.1, "percent_of_heat_capacity_that_carries_half_the_heat": 1.3}, "frequency_below_which_heat_is_carried_cm-1": {"50%": 44, "90%": 343}, "percent_of_heat_by_frequency_cm-1": {"0 to 50": 54, "50 to 100": 12, "100 to 150": 8, "150 to 200": 6, "200 to 250": 4, "250 to 300": 3, "300 to 350": 3, "350 to 400": 3, "400 to 450": 1, "450 to 500": 1, "over 500": 4}, "percent_of_heat_by_branch": {"1": 18, "2": 21, "3": 12, "4": 3, "5": 1, "6": 1, "7 to 138": 44}, "modes_that_carry_the_most_heat": [{"branch": 3, "at": "q = (1/3, 0, 0)", "equivalent_wavevectors": 2, "frequency_cm-1": 22, "speed_km_per_s": 3.4, "lifetime_ps": 20, "percent_of_heat": 5.2}, {"branch": 2, "at": "q = (1/3, 0, −1/3)", "equivalent_wavevectors": 2, "frequency_cm-1": 19, "speed_km_per_s": 2.2, "lifetime_ps": 24, "percent_of_heat": 4.3}, {"branch": 1, "at": "q = (1/3, 0, 0)", "equivalent_wavevectors": 2, "frequency_cm-1": 13, "speed_km_per_s": 2.2, "lifetime_ps": 38, "percent_of_heat": 4.2}, {"branch": 2, "at": "q = (1/3, 1/5, 0)", "equivalent_wavevectors": 4, "frequency_cm-1": 30, "speed_km_per_s": 2.4, "lifetime_ps": 7.0, "percent_of_heat": 3.4}, {"branch": 2, "at": "q = (1/3, 0, 0)", "equivalent_wavevectors": 2, "frequency_cm-1": 19, "speed_km_per_s": 2.9, "lifetime_ps": 14, "percent_of_heat": 2.6}, {"branch": 2, "at": "q = (2/3, 0, −1/3)", "equivalent_wavevectors": 2, "frequency_cm-1": 26, "speed_km_per_s": 2.6, "lifetime_ps": 9.7, "percent_of_heat": 2.0}, {"branch": 3, "at": "q = (1/3, 0, −1/3)", "equivalent_wavevectors": 2, "frequency_cm-1": 29, "speed_km_per_s": 3.0, "lifetime_ps": 5.3, "percent_of_heat": 1.8}, {"branch": 1, "at": "q = (2/3, 0, −1/3)", "equivalent_wavevectors": 2, "frequency_cm-1": 22, "speed_km_per_s": 1.9, "lifetime_ps": 14, "percent_of_heat": 1.6}], "heat_capacity_weighted_anharmonic_linewidth_percent_of_frequency": 3.1, "cubic_forces_at_classical_thermal_displacements_percent_of_harmonic": 14, "four_phonon_percent_of_heat_carrying_phonons_scattering": 13, "tunnelling_percent_of_conductivity": 43}, "structure": {"cell": {"a": 21.457, "b": 5.57, "c": 12.953, "beta": 124.2}, "sites": [["Bi", "8f", 0.2227, 0.1726, 0.3443], ["W", "4e", 0, 0.3605, 0.25], ["W", "8f", 0.1276, 0.145, 0.9646], ["Te", "8f", 0.0936, 0.303, 0.6555], ["O", "8f", 0.0436, 0.343, 0.8763], ["O", "8f", 0.0476, 0.1548, 0.3753], ["O", "8f", 0.0848, 0.4173, 0.2391], ["O", "8f", 0.1202, 0.111, 0.794], ["O", "8f", 0.1256, 0.0644, 0.0971], ["O", "8f", 0.1964, 0.3722, 0.0295], ["O", "8f", 0.1925, 0.3943, 0.7183], ["O", "8f", 0.1953, 0.1145, 0.4909]], "relaxed_in": "r²SCAN", "starting_structure": "a calculated one from the Materials Project"}, "ground_state": {"method": "r²SCAN", "program": "dft", "energy_above_hull_meV_per_atom": 0, "magnetic_order": "none"}, "notes_on_the_results": {"notes": ["The direction of the lowest principal value lies 9° from the normal to a and b.", "The conductivity would be 9% higher without four-phonon scattering, and unchanged in the relaxation-time approximation.", "Our own correction for the longest sound waves, which phono3py's mesh samples poorly, gives 7% of the conductivity.", "The grains' walls are taken to scatter every phonon. The conductivity in grains includes 0.51 W/(m K) of tunnelling, which was calculated again with the walls' scattering added to the modes' widths. The values by axis within one grain include tunnelling.", "Tunnelling isn't calculated again for the mean values without four-phonon scattering and with one isotope of each element, but is held at 0.51 W/(m K).", "By the fitted force constants, the lowest optical mode at Γ is 39 cm⁻¹, with 33% of its kinetic energy on Bi, 28% on W (21% on W1), 28% on Te and 11% on O; and the lowest mode of the waves that double the cell, at the zone-boundary point q = (1, 0, 0), is 29 cm⁻¹, with 50% of its kinetic energy on Bi, 27% on W (24% on W2) and 15% on O. Under 40 cm⁻¹ the fit can be off by tens of cm⁻¹, and can hide a weak instability. A mode can be low because its atoms are heavy, so these shares needn't show which atom is held most loosely.", "A separate calculation of its harmonic spectrum, by frozen waves, found no imaginary mode at its own wavevectors.", "The remaining notes are on the crystal's structure and ground state.", "The ground state's band edges weren't searched for again with spin–orbit coupling, so its gap with that may be too wide.", "Without spin–orbit coupling, a wide gap in r²SCAN of an oxide of Bi is typically within about 10% of the measured edge of absorption."]}, "run_times": {"this_property": ["Drawing of randomly displaced supercells: 7 s on 4 vCPUs (AMD EPYC).", "r²SCAN single point, 74 runs: from 17 s (230 atoms, 1 k-point) to 2.4 min (230 atoms, 4 k-points) on 16 vCPUs, summing to 73 min.", "r²SCAN DFPT permittivity and Born charges with their ground state (46 atoms, 24 k-points, further k-points of its own for the field's response): 56 s on 16 vCPUs (Intel Xeon).", "phono3py and FourPhonon, phonon Boltzmann transport with three-phonon scattering and randomly sampled four-phonon processes, after a fit of force constants to given forces (46 atoms, 90 three-phonon q-points): 21 min on 16 vCPUs (AMD EPYC).", "Together these used 25 vCPU-hours."]}}